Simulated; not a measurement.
{"formula": "RbCuPdSe5", "space_group": "P2_1/m", "property": "Seebeck coefficient against doping and temperature", "of": {"carriers": "holes"}, "method": {"name": "Boltzmann equation at a constant relaxation time, on HSE06's bands with spin–orbit coupling, as our own script fitted them to its levels and r²SCAN's", "program": "The DFT code and BoltzTraP2 26.3.1", "known_error": "In our only tests with gaps over 1 eV in r²SCAN, on three oxides and TiCoSb, whose gaps reach 2.2 eV, it fell short of all 14 measured coefficients, typically by a third."}, "notes": ["BoltzTraP2 interpolated the bands from 217 k-points that symmetry leaves distinct, and misses further points near the edges by about 5 meV.", "Each mass is that of one parabolic band with as many holes and the same conductivity or Seebeck coefficient.", "The values without an axis are for grains of all orientations side by side. In so low a symmetry the axes are the conductivity's principal ones, which are found anew at each doping and temperature.", "While one sign of carrier conducts, the coefficient depends on how the relaxation time changes with energy, and not on its length. The second set of values has scattering in proportion to the density of states, which in doped crystals missed measurements by more, nearly always falling short, and sometimes had the wrong sign.", "Doping only moves the Fermi level in the static crystal's bands, which is crude at 10²¹ per cm³. Phonon drag and polarons are left out, and whether the crystal can be so doped or so heated isn't calculated.", "The remaining notes are on the crystal's structure and ground state.", "r²SCAN puts Cu's and Ag's filled d levels too high, so such a compound's gap is typically 0.6 to 1.1 eV too narrow, and can close."], "caution": "Some of these results are doubtful; see the notes after them.", "structure": {"cell": {"a": 6.32, "b": 7.33, "c": 9.17, "beta": 102.49}, "sites": [["Rb", "2e", 0.2376, 0.25, 0.4496], ["Cu", "2e", 0.3942, 0.25, 0.8918], ["Pd", "2a", 0, 0, 0], ["Se", "2e", 0.5389, 0.25, 0.1538], ["Se", "2e", 0.7745, 0.25, 0.8645], ["Se", "2e", 0.788, 0.25, 0.6102], ["Se", "4f", 0.1937, 0.5094, 0.792]], "relaxed_in": "r²SCAN", "starting_structure": "a measured one from the Crystallography Open Database"}, "values": {"net_doping_per_cm3": [1e+18, 1e+19, 1e+20, 1e+21], "seebeck_coefficient_microvolt_per_K": {"300 K": [633, 436, 255, 108], "600 K": [744, 546, 349, 161], "900 K": [785, 587, 389, 193]}, "seebeck_coefficient_with_scattering_by_density_of_states_microvolt_per_K": {"300 K": [497, 302, 124, 17], "600 K": [643, 445, 252, 92], "900 K": [719, 522, 326, 148]}, "seebeck_coefficient_by_axis_microvolt_per_K": {"best conducting": {"300 K": [614, 418, 236, 127], "600 K": [724, 526, 329, 176], "900 K": [799, 601, 402, 205]}, "second": {"300 K": [628, 432, 251, 92], "600 K": [764, 566, 369, 143], "900 K": [765, 567, 369, 196]}, "third": {"300 K": [666, 470, 288, 105], "600 K": [744, 546, 350, 163], "900 K": [789, 591, 393, 176]}}, "conductivity_over_relaxation_time_1e18_per_ohm_m_s": {"300 K": [0.022, 0.22, 2.0, 14], "600 K": [0.012, 0.12, 1.2, 9.8], "900 K": [0.0088, 0.088, 0.87, 7.7]}, "conductivity_over_relaxation_time_by_axis_1e18_per_ohm_m_s": {"best conducting": {"300 K": [0.027, 0.27, 2.4, 15], "600 K": [0.013, 0.13, 1.2, 11], "900 K": [0.0097, 0.097, 0.96, 8.9]}, "second": {"300 K": [0.02, 0.2, 1.9, 15], "600 K": [0.012, 0.12, 1.2, 9.6], "900 K": [0.0085, 0.085, 0.83, 7.2]}, "third": {"300 K": [0.018, 0.18, 1.7, 13], "600 K": [0.011, 0.11, 1.1, 9.0], "900 K": [0.0082, 0.082, 0.81, 7.0]}}, "undoped_seebeck_coefficient_microvolt_per_K": {"900 K": -210}, "undoped_seebeck_coefficient_with_scattering_by_density_of_states_microvolt_per_K": {"900 K": -655}, "undoped_seebeck_coefficient_by_axis_microvolt_per_K": {"best conducting": {"900 K": -521}, "second": {"900 K": -42}, "third": {"900 K": 253}}, "undoped_conductivity_over_relaxation_time_1e18_per_ohm_m_s": {"900 K": 0.00018}, "undoped_conductivity_over_relaxation_time_by_axis_1e18_per_ohm_m_s": {"best conducting": {"900 K": 0.00026}, "second": {"900 K": 0.00017}, "third": {"900 K": 0.00011}}, "undoped_carriers_of_each_sign_per_cm3": {"900 K": 8000000000000000.0}, "fermi_level_below_the_valence_band_top_eV": {"300 K": [-0.11, -0.05, 0.01, 0.09], "600 K": [-0.32, -0.2, -0.08, 0.05], "900 K": [-0.54, -0.36, -0.19, 0.01]}, "conductivity_mass_in_electron_masses": {"300 K": [1.3, 1.3, 1.4, 2.0], "600 K": [2.3, 2.3, 2.4, 2.9], "900 K": [3.2, 3.2, 3.2, 3.7]}, "seebeck_mass_in_electron_masses": {"300 K": [2.9, 3.0, 3.3, 4.0], "600 K": [3.5, 3.5, 3.5, 3.4], "900 K": [3.2, 3.2, 3.2, 3.0]}, "highest_power_factor_over_relaxation_time_1e10_W_per_m_K2_s": {"300 K": 19, "600 K": 26, "900 K": 29}, "doping_at_that_power_factor_per_cm3": {"300 K": 5e+20, "600 K": 7e+20, "900 K": 1e+21}, "seebeck_coefficient_at_that_power_factor_microvolt_per_K": {"300 K": 153, "600 K": 186, "900 K": 193}, "gap_of_these_bands_eV": 1.75}, "ground_state": {"method": "r²SCAN", "program": "dft", "energy_above_hull_meV_per_atom": 0, "magnetic_order": "none"}, "notes_on_the_results": {"notes": ["The bands are r²SCAN's, corrected by a fit to HSE06's own levels at 48 k-points. Near the edges the fit misses a point that is left out of it by about 14 meV, on average.", "The bands have a gap of 1.75 eV, against a gap of 1.13 eV in r²SCAN with spin–orbit coupling.", "Within 0.3 eV of their top, the valence bands have maxima at a point near k = (0.5, 0.4, 0) (2 valleys), at a point near k = (0.3, 0, 0.4) (2 valleys, 0.04 eV lower), at the zone-boundary point k = (0, 0.5, 0.5) (one valley, 0.11 eV lower), at a point near k = (0.3, 0, −0.27) (2 valleys, 0.17 eV lower) and further off at other points. Here k is in the reciprocal axes of the conventional cell. Near the valence band's top the fit misses one of HSE06's own levels by 46 meV, so a valley there may be only the fit's, and the holes' masses and coefficients may be well off. Valleys with a barrier of under 15 meV between them count as one.", "The undoped values hang on the gap, and the coefficient above all on the assumption that electrons and holes have the same relaxation time. At 900 K they hold only for a perfect crystal, since a real one's defects can outnumber so few carriers. At 900 K the coefficient can be tens of μV/K off, since the sums count no state over 18 kT from the Fermi level. At 300 and 600 K the gap is too wide for the sums to give them.", "The highest power factor is sought among the dopings of 10¹⁷ to 10²¹ per cm³ that give the coefficient the carriers' own sign, and leave the Fermi level within 0.5 eV of the gap. At 900 K it is still rising at one of those limits."]}, "run_times": {"this_property": ["r²SCAN+SOC single point with band energies, 8 runs (16 atoms, 24 k-points): from 26 s (bands at 6 k-points) to 94 s (bands at 32 k-points) on 16 vCPUs, summing to 7.5 min.", "Gaussian-process model of a hybrid's correction to the bands, 4 runs: 2 s each on 4 vCPUs (AMD EPYC), summing to 8 s.", "HSE06+SOC single point with band energies, 7 runs (16 atoms, 12 k-points, bands at 6 k-points, light settings): 2.0 to 6.8 min each on 32 vCPUs (Intel Xeon), summing to 20 min.", "BoltzTraP2, band interpolation and Boltzmann transport (16 atoms, 14 bands, 217 irreducible k-points): 4 s on 4 vCPUs (AMD EPYC).", "BoltzTraP2, band interpolation and search for valleys (16 atoms, 14 bands, 217 irreducible k-points): 3 s on 4 vCPUs (AMD EPYC).", "Together these used 13 vCPU-hours."]}}